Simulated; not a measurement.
{"formula": "VBr3", "space_group": "C2/c", "property": "magnetic ordering temperature, exchange couplings and magnons", "method": {"name": "r²SCAN+U+rVV10 (U = 1 eV on V) fit to collinear orders' energies, with a classical Monte Carlo", "program": "The DFT code and UppASD 6.0.2", "known_error": "On oxides and fluorides with a U it was mostly too low, and came within a quarter of the measured ordering temperature for 7 of 9 in our first test but only 1 of 11 in a second, where it gave 0.1 to 2 times the measured one, and it was far too high for a ferromagnetic iodide."}, "notes": ["The couplings are from the energies of collinear orders, with the relaxed crystal held. 15 runs were made, in cells of up to 32 atoms. The k-meshes have 12 to 24 points.", "The magnons are from linear spin-wave theory without anisotropy.", "The Curie–Weiss temperature is much rougher than an ordering temperature, and can have the wrong sign where couplings compete.", "A coupling's neighbours are the number of such pairs that an atom of its first site has, on average.", "With the same couplings, quantum spins S would have mean-field and Curie–Weiss temperatures (S + 1)/S times as large as these classical ones.", "With a U the couplings and magnons may still be too strong. Classical spins order too low, which can hide that in the temperature.", "The remaining notes are on the crystal's structure and ground state.", "In our tests on five chlorides and bromides, the gap in r²SCAN with a U was up to 1.5 eV too narrow.", "r²SCAN+U+rVV10 can choose the wrong magnetic order, or give one to a crystal that really has none.", "With a U, an order of the d orbitals can distort a crystal far more than it really does."], "caution": "Some of these results are doubtful; see the notes after them.", "values": {"neel_temperature_K": 27, "mean_field_temperature_K": 308, "curie_weiss_temperature_K": -330, "model_keeps_the_order": true, "magnon_bandwidth_meV": 77, "fastest_magnon_speed_km_per_s": 35, "slowest_magnon_speed_km_per_s": 3.0, "mean_spins_with_what_they_induce_μB": {"V": 2.0}, "chief_couplings": [{"pair": "V–V", "distance_Å": 3.1, "neighbours": 2, "spins": "opposed", "J_meV": -41.4}, {"pair": "V–V", "distance_Å": 6.19, "neighbours": 2, "spins": "parallel", "J_meV": -1.8}, {"pair": "V–V", "distance_Å": 6.49, "neighbours": 2, "spins": "parallel", "J_meV": 0.17}, {"pair": "V–V", "distance_Å": 6.49, "neighbours": 2, "spins": "opposed", "J_meV": 0.13}, {"pair": "V–V", "distance_Å": 7.16, "neighbours": 4, "spins": "parallel", "J_meV": 0.1}]}, "measured": ["Measured on VBr3 (R-3): Curie-Weiss temperature -20 K.", "Measured on VBr3 (BiI3 type, R-3): Curie-Weiss temperature -20 K (90 to 293 K)."], "structure": {"cell": {"a": 11.264, "b": 6.489, "c": 6.193, "beta": 90.92}, "sites": [["V", "4a", 0, 0, 0], ["Br", "4e", 0, 0.31, 0.25], ["Br", "8f", 0.155, 0.1555, 0.7453]], "relaxed_in": "r²SCAN+U+rVV10 (U = 1 eV on V)", "starting_structure": "a calculated one from the Alexandria database"}, "ground_state": {"method": "r²SCAN+U+rVV10", "program": "dft", "energy_above_hull_meV_per_atom": 30, "magnetic_order": "antiferromagnetic"}, "notes_on_the_results": {"notes": ["They are fitted to E = −Σ J e·e over pairs of unit vectors, so a positive J favours parallel spins. There are 7 couplings, out to 7.2 Å, which take in those of longer bonds. Of the couplings, 2 are too small to tell from none, and taken as none. The fit misses the energies by 0.15 meV per spin, where those energies span 83 meV per spin.", "All of one atom's couplings add up to: V +79.7 meV. In such a sum each counts as positive where it favours this order. In the model, parallel spins lie 82 meV per spin above this order, with the structure held.", "In the model this order is stable against every small turn, so no spiral, canting or other order lies lower.", "In one direction its order has next to no stiffness, since its layers or chains are hardly coupled or since couplings cancel, and a lone layer or chain of such spins never quite orders. So the Monte Carlo's figure is only an estimate: the temperature at which the order spreads across the finite sample that was simulated, or across one of its layers. Whether and where the real crystal orders would depend on its anisotropy and on quantum fluctuations, which are left out.", "The remaining notes are on the crystal's structure and ground state.", "The crystal's relaxation began in space group P6_3/mcm with 8 atoms in the primitive cell, and didn't keep that symmetry.", "The crystal lies 30 meV per atom above another structure of this formula, one built by analogy with a form of CrBr₃, in space group P-1."]}, "run_times": {"this_property": ["r²SCAN+U+rVV10 single point, 15 runs (spin-polarised): from 9 s (16 atoms, 24 k-points) to 1.7 min (32 atoms, 12 k-points) on 16 vCPUs, summing to 13 min.", "UppASD, classical Heisenberg Monte Carlo temperature scan with the model's ground state and spin waves (4 spins and 24 couplings per cell, supercells of some thousands of spins): 14 s on 16 vCPUs (Intel Xeon).", "Together these used 3.5 vCPU-hours."]}}